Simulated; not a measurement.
{"formula": "GaN", "crystal": "GaN", "space_group": "P6_3mc", "property": "how much a point defect lowers the lattice thermal conductivity", "of": {"defect": "Al on Ga's site", "site": "2b (0.3333, 0.6667, 0)", "charge": 0, "unpaired_electrons": 0, "guest's_distance_from_that_site_in_r²SCAN_Å": 0.01, "masses_amu": {"Al": 27.0, "Ga": 69.7}, "1e20_per_cm3_as_percent_of_the_atoms": 0.11}, "series": ["Defects on Ga's site in GaN, at a charge of 0, as scatterers of heat", "Al on Ga's site in GaN, at each charge, as a scatterer of heat", "Al on Ga's site in different crystals, at a charge of 0, as a scatterer of heat"], "method": {"programs": "VASP 6.6.1 for the forces, phono3py 4.13 for three-phonon scattering and the Boltzmann equation, FourPhonon 1.3 for four-phonon scattering, and our own scripts for the sum over the three lowest branches, isotope scattering (by Tamura's formula), relaxations, force constants and T-matrix", "steps": ["The defect's spin and starting structure were taken from a separate search of ours in VASP, among several structures. By that search's energies in r²SCAN, set against HSE06's band edges, this is its stable charge for Fermi levels from 0 to 3.21 eV above the valence-band top, in a gap of 3.21 eV.", "It was relaxed in r²SCAN in supercells of 72 and 192 sites, and from r²SCAN's structure in HSE06 and in PBEsol in 72, each at that method's own lattice constants. Since one k-point can distort a defect in the small supercell, r²SCAN relaxed it there with 3 symmetric ones, and the force that one alone then leaves was taken out of the other two methods' relaxations. Its distances and stretching constants are given for the large supercell in r²SCAN, and for the small one in the other two.", "In each of those, force constants were calculated for the guest and its first neighbours, and for any far-moved or spin-bearing atoms and their neighbours, by moves of ±0.02 Å, with symmetry used for equivalent atoms. In r²SCAN's small supercell that was done for the nearest 18 atoms, out to about the second neighbours, and every method takes the outer ones' part from there. HSE06 and PBEsol take the change from the small supercell to the large one from r²SCAN. Further out, to about 9 Å, the change in the force constants comes from the defect's strain and the pure crystal's third-order constants.", "Each phonon's rate of scattering is the T-matrix's, which holds to all orders for one defect in an endless crystal (after Mingo and others, 2010). It's averaged over the defect's orientations, multiplied by the concentration, and added to the phonon's other rates. A rate that is given for a frequency is a weighted mean over the phonons within about 12% of it, each scaled to it as the fourth power (or within about 20% and as the square, for the pure crystal's). So near a sharp resonance it can be far from the rate at that very frequency. Mass and bonds interfere, so their separate parts don't add up to the whole. A resonance here is a frequency at which one scattering channel's phase shift rises through an odd multiple of π/2, where that channel scatters as strongly as it can. It may be sharp or very broad, and is counted only if the shift goes on by at least 0.1π before it falls back. The shifts are found with the crystal's spectrum smoothed over about 0.2% of its highest frequency, so a resonance that needs a sharper feature of that spectrum, such as a flat band's edge, isn't counted. In 200 tests on coarser grids of frequencies and wavevectors, 96% gave the same result within 3%. In the others the lowest resonance moved by up to 60%, or was found on only one grid.", "The pure crystal was relaxed in each method, at 0 K and with no thermal expansion. HSE06's was relaxed in r²SCAN with the hybrid's change in the forces and stress added, as found in a supercell of 72 atoms.", "Its harmonic force constants come from moving each atom by ±0.02 Å, in r²SCAN in a supercell of 192 atoms. HSE06's and PBEsol's are those, plus the method's own difference from r²SCAN in 72 atoms. Each supercell has one k-point, away from Γ, and a cutoff of 420 eV. The dipoles' long-range part has VASP's Born charges in PBEsol, and the electronic permittivity in r²SCAN from our DFT code. It's multiplied by 1.05 in HSE06 and 0.91 in PBEsol, as fitted to their distant force constants.", "Its third- and fourth-order constants were fitted to the forces in small, randomly shaken supercells, in r²SCAN and in PBEsol. HSE06 has no fit of its own. It takes r²SCAN's, with the third order multiplied by 0.99, the ratio of the two methods' cubic forces in one shaken supercell.", "The conductivity is the lattice's alone, with three-phonon, four-phonon and natural isotope scattering, and is a mean over directions unless one is named. Relaxation times were summed over a mesh of 10,935 wavevectors, except in the three lowest branches, which our own script summed over 6,000 distinct ones that crowd towards Γ. There the three- and four-phonon rates are interpolated, with the three-phonon ones near Γ calculated on meshes two and four times as fine. For longer waves than were calculated, both are taken to fall as the square of the frequency. What the full solution of the Boltzmann equation adds to the relaxation times' result was taken from a mesh of 2,025 wavevectors, and the tunnelling between branches was added."], "known_error": "This method missed our pass mark against measurements at 300 K. For 11 impurities that give few free carriers, r²SCAN's added thermal resistivity is typically off by a factor of 1.6, either way, where the mark was 1.5. The worst three are off by 2.5 to 3, and the conductivity itself typically by 22%. Of 21 pairs of their samples that differ clearly, 15 are in the right order. A twelfth impurity gave no result. The change in the force constants is cut off beyond the nearest atoms, in every method alike. Against r²SCAN's own forces for a frozen sound wave, on ten dopants, that put the bonds' part of the scattering off by about 10% in the middle of the acoustic band, and by a typical factor of 1.5 (2.7 at worst) at the lowest frequencies tested, either way. Against published calculations of 12 defects, r²SCAN's added resistivity is within 40% for nine. For three shallow dopants it's about two to four times smaller than theirs, which we haven't explained."}, "results": {"r²SCAN": {"mean_conductivity_at_300_K_W_per_m_K": {"pure": 236, "1e17 per cm³": 236, "1e18 per cm³": 235, "1e19 per cm³": 222, "1e20 per cm³": 170, "1e21 per cm³": 88.4}, "defects_per_cm3_that_lower_it_by": {"a tenth": 1.9e+19, "half": 4.3e+20}, "with_1e20_defects_per_cm3": {"fall_at_300_K_percent": 28, "added_thermal_resistivity_at_300_K_m_K_per_kW": 1.7, "conductivity_at_300_K_with_part_of_the_scattering_W_per_m_K": {"the change of mass alone": 173, "the change of the bonds alone": 225}, "other_conductivities_W_per_m_K": {"across c, at 300 K": {"pure": 234, "with_defects": 169}, "along c, at 300 K": {"pure": 241, "with_defects": 170}, "at 200 K": {"pure": 388, "with_defects": 272}, "at 400 K": {"pure": 169, "with_defects": 125}, "at 600 K": {"pure": 106, "with_defects": 83.0}, "with boundaries that limit free paths to 20 nm, at 300 K": {"pure": 21.3, "with_defects": 18.4}, "with boundaries that limit free paths to 100 nm, at 300 K": {"pure": 61.5, "with_defects": 45.3}, "with boundaries that limit free paths to 1000 nm, at 300 K": {"pure": 147, "with_defects": 98.2}}, "below_which_half_of_the_heat_is_carried_by_relaxation_times_at_300_K": {"frequency_THz": {"pure": 3.5}, "free_path_nm": {"pure": 350}}, "mean_scattering_rates_of_phonons_at_300_K_per_ns": {"1 THz": {"by_the_defects": 0.018, "by_their_mass_alone": 0.016, "by_their_bonds_alone": 0.00096, "in_the_pure_crystal": 1.3}, "1.5 THz": {"by_the_defects": 0.091, "by_their_mass_alone": 0.082, "by_their_bonds_alone": 0.0049, "in_the_pure_crystal": 2.2}, "2 THz": {"by_the_defects": 0.29, "by_their_mass_alone": 0.25, "by_their_bonds_alone": 0.016, "in_the_pure_crystal": 3.9}, "3 THz": {"by_the_defects": 1.5, "by_their_mass_alone": 1.3, "by_their_bonds_alone": 0.11, "in_the_pure_crystal": 12}, "4 THz": {"by_the_defects": 5.5, "by_their_mass_alone": 4.6, "by_their_bonds_alone": 0.79, "in_the_pure_crystal": 30}, "6 THz": {"by_the_defects": 41, "by_their_mass_alone": 35, "by_their_bonds_alone": 6.2, "in_the_pure_crystal": 27}}}, "lowest_resonance": {"frequency_THz": 7.5}, "the_guest's_neighbours": [{"to": "3 N", "distance_Å": 1.9, "stretching_constant_eV_per_Å2": 8.8}, {"to": "1 N", "distance_Å": 1.9, "stretching_constant_eV_per_Å2": 8.3}], "Ga's_neighbours_in_the_pure_crystal": [{"to": "4 N", "distance_Å": 1.95, "stretching_constant_eV_per_Å2": 8.2}], "principal_stiffnesses_against_moving_that_atom_alone_eV_per_Å2": {"Al": [20.3, 21.6, 21.6], "Ga in the pure crystal": [18.7, 19.2, 19.2]}}, "HSE06": {"mean_conductivity_at_300_K_W_per_m_K": {"pure": 234, "1e17 per cm³": 234, "1e18 per cm³": 233, "1e19 per cm³": 223, "1e20 per cm³": 174, "1e21 per cm³": 92.4}, "defects_per_cm3_that_lower_it_by": {"a tenth": 2.3e+19, "half": 5e+20}, "with_1e20_defects_per_cm3": {"fall_at_300_K_percent": 26, "added_thermal_resistivity_at_300_K_m_K_per_kW": 1.5, "conductivity_at_300_K_with_part_of_the_scattering_W_per_m_K": {"the change of mass alone": 176, "the change of the bonds alone": 226}, "other_conductivities_W_per_m_K": {"across c, at 300 K": {"pure": 235, "with_defects": 175}, "along c, at 300 K": {"pure": 234, "with_defects": 172}, "at 200 K": {"pure": 390, "with_defects": 280}, "at 400 K": {"pure": 167, "with_defects": 127}, "at 600 K": {"pure": 104, "with_defects": 83.9}, "with boundaries that limit free paths to 20 nm, at 300 K": {"pure": 21.5, "with_defects": 18.7}, "with boundaries that limit free paths to 100 nm, at 300 K": {"pure": 60.9, "with_defects": 45.9}, "with boundaries that limit free paths to 1000 nm, at 300 K": {"pure": 144, "with_defects": 99.1}}, "below_which_half_of_the_heat_is_carried_by_relaxation_times_at_300_K": {"frequency_THz": {"pure": 3.4}, "free_path_nm": {"pure": 370}}, "mean_scattering_rates_of_phonons_at_300_K_per_ns": {"1 THz": {"by_the_defects": 0.017, "by_their_mass_alone": 0.016, "by_their_bonds_alone": 0.00056, "in_the_pure_crystal": 1.2}, "1.5 THz": {"by_the_defects": 0.085, "by_their_mass_alone": 0.079, "by_their_bonds_alone": 0.0029, "in_the_pure_crystal": 2.1}, "2 THz": {"by_the_defects": 0.27, "by_their_mass_alone": 0.24, "by_their_bonds_alone": 0.01, "in_the_pure_crystal": 3.9}, "3 THz": {"by_the_defects": 1.4, "by_their_mass_alone": 1.2, "by_their_bonds_alone": 0.074, "in_the_pure_crystal": 12}, "4 THz": {"by_the_defects": 4.9, "by_their_mass_alone": 4.2, "by_their_bonds_alone": 0.53, "in_the_pure_crystal": 30}, "6 THz": {"by_the_defects": 38, "by_their_mass_alone": 33, "by_their_bonds_alone": 4.8, "in_the_pure_crystal": 29}}}, "lowest_resonance": {"frequency_THz": 7.5}, "the_guest's_neighbours": [{"to": "4 N", "distance_Å": 1.9, "stretching_constant_eV_per_Å2": 8.4}], "Ga's_neighbours_in_the_pure_crystal": [{"to": "3 N", "distance_Å": 1.94, "stretching_constant_eV_per_Å2": 8.1}, {"to": "1 N", "distance_Å": 1.95, "stretching_constant_eV_per_Å2": 7.6}], "principal_stiffnesses_against_moving_that_atom_alone_eV_per_Å2": {"Al": [20.2, 21.5, 21.5], "Ga in the pure crystal": [18.4, 19.4, 19.4]}}, "PBEsol": {"mean_conductivity_at_300_K_W_per_m_K": {"pure": 221, "1e17 per cm³": 221, "1e18 per cm³": 219, "1e19 per cm³": 208, "1e20 per cm³": 161, "1e21 per cm³": 85.8}, "defects_per_cm3_that_lower_it_by": {"a tenth": 2e+19, "half": 4.8e+20}, "with_1e20_defects_per_cm3": {"fall_at_300_K_percent": 27, "added_thermal_resistivity_at_300_K_m_K_per_kW": 1.7, "conductivity_at_300_K_with_part_of_the_scattering_W_per_m_K": {"the change of mass alone": 163, "the change of the bonds alone": 213}, "other_conductivities_W_per_m_K": {"across c, at 300 K": {"pure": 220, "with_defects": 161}, "along c, at 300 K": {"pure": 223, "with_defects": 161}, "at 200 K": {"pure": 367, "with_defects": 261}, "at 400 K": {"pure": 157, "with_defects": 118}, "at 600 K": {"pure": 97.0, "with_defects": 77.6}, "with boundaries that limit free paths to 20 nm, at 300 K": {"pure": 20.6, "with_defects": 17.9}, "with boundaries that limit free paths to 100 nm, at 300 K": {"pure": 58.6, "with_defects": 43.8}, "with boundaries that limit free paths to 1000 nm, at 300 K": {"pure": 138, "with_defects": 93.8}}, "below_which_half_of_the_heat_is_carried_by_relaxation_times_at_300_K": {"frequency_THz": {"pure": 3.4}, "free_path_nm": {"pure": 350}}, "mean_scattering_rates_of_phonons_at_300_K_per_ns": {"1 THz": {"by_the_defects": 0.019, "by_their_mass_alone": 0.018, "by_their_bonds_alone": 0.00051, "in_the_pure_crystal": 1.3}, "1.5 THz": {"by_the_defects": 0.095, "by_their_mass_alone": 0.088, "by_their_bonds_alone": 0.0028, "in_the_pure_crystal": 2.4}, "2 THz": {"by_the_defects": 0.3, "by_their_mass_alone": 0.27, "by_their_bonds_alone": 0.01, "in_the_pure_crystal": 4.1}, "3 THz": {"by_the_defects": 1.6, "by_their_mass_alone": 1.4, "by_their_bonds_alone": 0.081, "in_the_pure_crystal": 13}, "4 THz": {"by_the_defects": 6.1, "by_their_mass_alone": 5.3, "by_their_bonds_alone": 0.73, "in_the_pure_crystal": 33}, "6 THz": {"by_the_defects": 42, "by_their_mass_alone": 38, "by_their_bonds_alone": 4.7, "in_the_pure_crystal": 29}}}, "lowest_resonance": {"frequency_THz": 7.3}, "the_guest's_neighbours": [{"to": "4 N", "distance_Å": 1.9, "stretching_constant_eV_per_Å2": 8.5}], "Ga's_neighbours_in_the_pure_crystal": [{"to": "4 N", "distance_Å": 1.95, "stretching_constant_eV_per_Å2": 7.9}], "principal_stiffnesses_against_moving_that_atom_alone_eV_per_Å2": {"Al": [19.4, 20.7, 20.7], "Ga in the pure crystal": [17.7, 18.4, 18.4]}}}, "agreement": "At 300 K, 1e20 of these defects per cm³ lower the mean conductivity by 28% in r²SCAN, 26% in HSE06 and 27% in PBEsol. So the methods agree closely on the added resistivity, whose largest value is 1.12 times the smallest. Beside that of the Ga that it replaces, the guest's mean stiffness is 11% higher in r²SCAN, 11% higher in HSE06 and 12% higher in PBEsol. In every method the change of mass alone scatters more than that of the bonds. The lowest resonance is at 7.5 THz in r²SCAN, 7.5 THz in HSE06 and 7.3 THz in PBEsol.", "structure": {"host": {"cell_in_Å": {"r²SCAN": {"a": 3.189, "c": 5.193}, "HSE06": {"a": 3.184, "c": 5.18}, "PBEsol": {"a": 3.181, "c": 5.182}}, "sites_in_r²SCAN": [["Ga", "2b", 0.3333, 0.6667, 0.0], ["N", "2b", 0.3333, 0.6667, 0.3768]], "starting_structure": "a calculated one from the Materials Project"}, "the_guest's_place_in_r²SCAN_as_fractions_of_the_cell": [0.333, 0.667, 0.999], "nearby_atoms_in_r²SCAN_in_Å_from_the_guest_with_x_along_a_and_y_in_the_plane_of_a_and_b": [["Al", 0.0, 0.0, 0.0], ["N", 0.0, 0.0, 1.9], ["N", 1.55, -0.89, -0.62], ["N", 0.0, 1.79, -0.62], ["N", -1.55, -0.9, -0.62], ["Ga", 1.59, -0.92, 2.59], ["Ga", 1.59, -0.92, -2.58], ["Ga", 0.0, 1.83, 2.59], ["Ga", 0.0, 1.84, -2.58], ["Ga", -1.59, -0.92, 2.59], ["Ga", -1.59, -0.92, -2.58], ["Ga", -1.59, 2.75, 0.0], ["Ga", 1.59, -2.75, 0.0], ["Ga", 3.18, 0.0, 0.0], ["Ga", 1.59, 2.75, 0.0], ["Ga", -3.18, 0.0, 0.0], ["Ga", -1.59, -2.75, 0.0], ["N", 0.0, 0.0, -3.23]]}, "notes": {"on all the methods": ["These values are for this defect alone, spread at random, with no clusters or precipitates. The higher concentrations may be far more than the crystal can dissolve.", "Spin–orbit coupling is left out.", "In r²SCAN, the added resistivity at 1e20 per cm³ changes by 1.4% without the finest mesh of wavevectors, by relaxation times, and by 1.1% if the second neighbours' own force constants come from the strain alone.", "The pure crystal's own force constants and scattering rates were calculated once beforehand, in 599 core-hours, which the runs below leave out."]}, "run_times": ["r²SCAN relaxation in VASP, 2 runs (72 to 192 atoms): 556 to 2,106 s each on 32 vCPUs (AMD EPYC, Intel Xeon).", "r²SCAN relaxation in VASP (72 atoms): 143 s on 16 vCPUs (AMD EPYC).", "r²SCAN force constants in VASP, 2 runs (72 atoms): 1,264 to 2,143 s each on 16 vCPUs (Intel Xeon).", "the change in the force constants, and the supercell's stability, 4 runs: 1 to 2 s each on 4 vCPUs (AMD EPYC).", "r²SCAN force constants in VASP, 3 runs (192 atoms): 3,046 to 4,118 s each on 32 vCPUs (AMD EPYC, Intel Xeon).", "the T-matrix, and the Boltzmann equation in phono3py, 3 runs: 176 to 269 s each on 16 vCPUs (AMD EPYC, Intel Xeon).", "the scattering's phase shifts, for any resonances, 3 runs: 69 to 73 s each on 16 vCPUs (Intel Xeon).", "HSE06 relaxation in VASP (72 atoms): 710 s on 32 vCPUs (AMD EPYC).", "HSE06 force constants in VASP, 3 runs (72 atoms): 1,212 to 1,815 s each on 32 vCPUs (AMD EPYC).", "PBEsol relaxation in VASP (72 atoms): 111 s on 16 vCPUs (Intel Xeon).", "PBEsol force constants in VASP (72 atoms): 574 s on 16 vCPUs (Intel Xeon)."]}